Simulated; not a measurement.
{"formula": "Tb2Ru2O7", "space_group": "Fd-3m", "property": "magnetic ordering temperature, exchange couplings and magnons", "method": {"name": "r²SCAN linear response, with a classical Monte Carlo", "program": "Our DFT code and UppASD 6.0.2", "known_error": "On insulators it came within a fifth of the measured ordering temperature for 10 of 16 in our first test, but within a quarter for only 3 of 11 in a second, where it gave 0.5 to 5 times the measured one."}, "notes": ["These values belong to the calculated collinear order, which may well not be the real one, and another order would have others.", "The spins are turned slightly, with all the electrons free to relax, and the energy is mapped on E = −Σ J e·e over pairs of unit vectors, so a positive J favours parallel spins.", "The response is on a k-mesh of 64 points, with 452 empty bands and a smearing of 0.05 eV.", "The model leaves out anisotropy, which can hold a collinear order against a small gain.", "The Curie–Weiss temperature is much rougher than an ordering temperature, and can have the wrong sign where couplings compete.", "A coupling's neighbours are the number of such pairs that an atom of its first site has, on average.", "With the same couplings, quantum spins S would have mean-field and Curie–Weiss temperatures (S + 1)/S times as large as these classical ones.", "The remaining notes are on the crystal's structure and ground state.", "Tb is calculated as trivalent, with its 4f electrons held in the core, so their moment and levels are left out. Its PAW file is pslibrary's, regenerated with an added f projector that was set by agreement with VASP.", "Tb's filled 4f level can really lie above the anions' bands, and narrow the gap greatly.", "r²SCAN can choose the wrong magnetic order, or give one to a crystal that really has none."], "caution": "Some of these results are doubtful; see the notes after them.", "values": {"neel_temperature_without_4f_moments_K": null, "mean_field_temperature_without_4f_moments_K": null, "curie_weiss_temperature_without_4f_moments_K": -461, "model_keeps_the_order": false, "magnon_bandwidth_meV": null, "mean_spins_with_what_they_induce_μB": {"Ru": 1.86}, "chief_couplings": [{"pair": "Ru–Ru", "distance_Å": 3.6, "neighbours": 2, "spins": "opposed", "J_meV": -25.8}, {"pair": "Ru–Ru", "distance_Å": 3.6, "neighbours": 4, "spins": "half opposed", "J_meV": -16.0}, {"pair": "Ru–Ru", "distance_Å": 6.23, "neighbours": 12, "spins": "33% opposed", "J_meV": {"from": -1.0, "to": -0.6}}, {"pair": "Ru–Ru", "distance_Å": 7.19, "neighbours": 4, "spins": "opposed", "J_meV": 1.4}, {"pair": "Ru–Ru", "distance_Å": 7.19, "neighbours": 2, "spins": "parallel", "J_meV": 0.9}, {"pair": "Ru–Ru", "distance_Å": 7.19, "neighbours": 6, "spins": "67% opposed", "J_meV": -0.3}]}, "structure": {"origin_choice": 2, "cell": {"a": 10.173}, "sites": [["Tb", "16c", 0, 0, 0], ["Ru", "16d", 0.5, 0.5, 0.5], ["O", "8a", 0.125, 0.125, 0.125], ["O", "48f", 0.4143, 0.125, 0.125]], "relaxed_in": "r²SCAN", "starting_structure": "a calculated one from the Materials Project"}, "ground_state": {"method": "r²SCAN", "program": "our DFT code", "energy_above_hull_meV_per_atom": 0, "magnetic_order_without_4f_moments": "antiferromagnetic", "kind_of_order_is_decided_in_this_method": false}, "notes_on_the_results": {"notes": ["In this calculation it is an insulator, with a gap of 0.13 eV. That is judged on a k-mesh, between whose points so narrow a gap may close. The 4f spins of Tb are left out, since those electrons are held in the core. So these results are for the other spins alone. In the real crystal the 4f spins couple to those, which can change the order, its temperature and its magnons, most where the other spins' own couplings are weak.", "All of one atom's couplings add up to: Ru +55.6 meV. In such a sum each counts as positive where it favours this order. The model fades them out between 7 and 14 Å, and each sum is of the faded ones, though the chief couplings are given whole. Pairs that the crystal's symmetry relates have different couplings in this order, which no Heisenberg model on a rigid lattice would give. The couplings are therefore averaged for all but the magnons, and then add up to: Ru +34.1 meV. In the model, parallel spins lie 77 meV per spin above this order, with the structure held.", "Cooled in UppASD, the model ends in another collinear order, 6.4 meV per spin below this order. That gain is 27.4% of the cooled state's energy. In that state the Ru–Ru pairs at 3.60 Å that are opposed in this order have a mean cosine of 0.00, and the Ru–Ru pairs at 3.60 Å that are parallel in this order have a mean cosine of −1.00.", "In a classical Monte Carlo (UppASD) the cooled state orders at 50 K, against 182 K in mean field. Since that state isn't the collinear order that was calculated, neither of its temperatures is given as a value. Couplings from small turns may not hold so far from the calculated order, so they suggest only that turning some spins would lower it.", "The remaining notes are on the crystal's structure and ground state.", "The magnetic order is undecided, since the states that were compared may fill their orbitals differently.", "In its magnetic order, a distortion shifts atoms by up to 0.02 Å, which is averaged out in the structure that is given.", "Without a U, the gap in r²SCAN of a compound with moments on an open d shell can be several times too narrow.", "The ground state leaves out spin–orbit coupling, which is strong on Ru, and can change or remove the moments, and with them the order and any gap."]}, "run_times": {"this_property": ["Our DFT code, r²SCAN single point (44 atoms, 36 k-points, spin-polarised, light settings): 18 s on 16 vCPUs (AMD EPYC).", "Our DFT code, r²SCAN single point with exchange couplings (44 atoms, 64 k-points, spin-polarised): 30 min on 16 vCPUs (AMD EPYC).", "UppASD, classical Heisenberg Monte Carlo temperature scan with the model's ground state and spin waves (8 spins and 744 couplings per cell, supercells of some thousands of spins): 27 s on 16 vCPUs (Intel Xeon).", "Together these used 8.2 vCPU-hours."]}}